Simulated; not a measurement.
{"formula": "CsCdAuS2", "space_group": "Cmme", "property": "the gap in a hybrid whose exact exchange follows the crystal's screening at every distance", "method": {"name": "a range-separated dielectric-dependent hybrid, starting from the crystal as relaxed in r²SCAN+rVV10", "program": "dft", "run_in": "DD-RSH-CAM with spin–orbit coupling", "in_general": "DD-RSH-CAM (Chen et al., 2018, Phys. Rev. Materials 2, 073803) has full exact exchange at short range, and at long range a share 1/ε∞, by r²SCAN. Elements beyond Ni bring spin–orbit coupling, except beside some lanthanides. Zero-point motion is omitted. On 37 semiconductors without O or Cu, at measured cells, its mean error was 0.16 eV, and plain HSE06's 0.22. Many oxides' gaps are 0.5 to 1 eV too wide. The DFT code gives the permittivity, the screening and the levels. Our own scripts fit the range, and find the band edges, taking levels between the k-mesh's points from a like hybrid of shorter range.", "caveats": ["Where a band edge is made of d levels whose shell isn't full, DD-RSH-CAM's gap can be far too wide: by 1 to 3 eV in the monoxides from MnO to NiO (Liu et al., 2020, J. Phys.: Condens. Matter 32, 015502). In our tests it is 0.7 eV too wide in TiO₂, whose shell is empty, and in LiCoO₂, whose cobalt has no moment, it is 6.5 eV where HSE06 gives 4.2."]}, "notes": ["Where a band edge is made of d levels whose shell isn't full, DD-RSH-CAM's gap can be far too wide: by 1 to 3 eV in the monoxides from MnO to NiO (Liu et al., 2020, J. Phys.: Condens. Matter 32, 015502). In our tests it is 0.7 eV too wide in TiO₂, whose shell is empty, and in LiCoO₂, whose cobalt has no moment, it is 6.5 eV where HSE06 gives 4.2."], "structure": {"cell": {"a": 6.532, "b": 13.949, "c": 6.056}, "sites": [["Cs", "4g", 0, 0.25, 0.2713], ["Cd", "4a", 0.25, 0, 0], ["Au", "4d", 0, 0, 0.5], ["S", "8m", 0, 0.1103, 0.7869]], "relaxed_in": "r²SCAN+rVV10", "starting_structure": "a measured one from the Crystallography Open Database"}, "values": {"band_gap_by_DD-RSH-CAM_in_eV": 3.71, "excess_of_the_least_direct_gap_over_the_band_gap_by_DD-RSH-CAM_in_eV": 0.2, "electronic_permittivity_by_r²SCAN": 4.87, "inverse_range_of_the_screening_in_Å⁻¹": 1.24}, "notes_on_the_results": {"notes": ["The DFT code calculated the crystal as relaxed in r²SCAN+rVV10, with no atom moved, and made its orbitals self-consistent in the dielectric-dependent hybrid DD-RSH-CAM. Here its share of exact exchange falls from 100% at short range to 20.5% at long range, and the rest is PBE's. The share is half way down when two electrons are 0.38 Å apart.", "The share at long range is the inverse of the electronic permittivity, which by perturbation theory in r²SCAN is 4.87, the mean of the principal values 4.21, 5.10 and 5.31.", "The inverse range, μ = 1.24 Å⁻¹, is fitted to the screening, as calculated at 1138 wavevectors in the random-phase approximation on r²SCAN's bands.", "Band gap in DD-RSH-CAM, with spin–orbit coupling: 3.71 eV, indirect, from the zone-boundary point k = (0, 0, 0.5) to the zone-boundary point k = (0, 1, 0). The least direct gap is 3.91 eV, at the zone-boundary point k = (0, 1, 0). Without the coupling the band gap is 3.82 eV. The change that the coupling makes was found on a coarser k-mesh. Here k is in the reciprocal axes of the conventional cell."]}, "run_times": {"this_calculation": ["r²SCAN DFPT permittivity and Born charges with their ground state (10 atoms, 48 k-points, 48-point k-mesh for the density and further k-points of its own for the field's response): 31 s on 16 vCPUs (AMD EPYC).", "RPA@r²SCAN dielectric matrix at one q-point with its ground state (10 atoms, 4 k-points, 1,151 empty bands, 150 eV screening cutoff): 29 s on 16 vCPUs (Intel Xeon).", "DD-RSH-CAM single point, 2 runs (10 atoms): 23 s (3×3×3 k-mesh) and 30 s (36 k-points) on 16 vCPUs (AMD EPYC).", "DD-RSH-CAM's screened stand-in single point with band energies, 2 runs (10 atoms): 51 s (3×3×3 k-mesh, bands at 7 k-points) and 62 s (36 k-points, bands at 5 k-points) on 16 vCPUs (AMD EPYC).", "r²SCAN+SOC single point with band energies (10 atoms, 24 k-points, with a search for the band edges over many further k-points): 9 s on 16 vCPUs (AMD EPYC).", "DD-RSH-CAM+SOC single point (10 atoms, 3×3×3 k-mesh): 4.2 min on 16 vCPUs (AMD EPYC).", "DD-RSH-CAM's screened stand-in+SOC single point with band energies (10 atoms, 3×3×3 k-mesh, bands at 4 k-points): 4.0 min on 16 vCPUs (AMD EPYC).", "Together these used 3.2 vCPU-hours."]}}